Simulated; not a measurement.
{"step": "HCO* → CO* + H*", "face": "ZrSi₂(021)", "about": "Part of a network of reactions for the thermal atomic layer deposition of ZrSi2 on itself. The slab was cut from the crystal at rev-vdW-DF2's lattice (a = 3.698, b = 14.789, c = 3.674 Å), and is 8.9 Å thick, with its lowest 56% of atoms held and Si outermost. In rev-vdW-DF2 it had the lowest surface energy, by only 2.8%, of 36 endings of 9 low-index faces that aren't polar, each in its smallest cell, at chemical potentials midway between those of the film's equilibria with its two neighbouring solids. In rev-vdW-DF2's tests of this slab with Cl, CO and an adatom, a finer k-mesh than the energies' moved an energy of adsorption by up to 0.02 eV (1.3%), a wider cell (where the site was the same) by 0.03 eV (2.3%), and more held layers by 0.10 eV (7.1%), where the percentages are of those energies' mean size. By rev-vdW-DF2's static energies this ending would take up more Si even at the film's Si-poor limit, so a lone fragment here binds to a face that would probably be partly covered.", "method": "Plane-wave PAW DFT in our DFT code. rev-vdW-DF2 made the structures and vibrations, from starts that learned potentials proposed, and r²SCAN+rVV10, optB88-vdW and RPBE are single points on those structures. optB88-vdW is close kin to rev-vdW-DF2, so their agreement shows little, and RPBE has no dispersion, so it binds large fragments too weakly. A star marks what is adsorbed. Each fragment is alone in its cell on a clean face, where a film that grows is crowded and rough. Energies are electronic, with no zero-point energy unless they say so. The slab is Zr18Si36, with its lowest 30 atoms held, in a cell of 0.92 nm² by 25 Å, with a dipole correction. Its k-mesh is 2×2 shifted for structures and 3×3 for energies, which are extrapolated from a Gaussian smearing of 0.2 eV. Each energy had a search for lower electronic states. rev-vdW-DF2's also tested for a magnet, and the other methods have spin only where it found one. Wavenumbers are with the slab held still, so by the reduced mass the stretch of a bond to one of its atoms is too low, by up to about half where that atom is much the lighter. Reactants and products are each at their lowest found, and apart, from runs that aren't among those timed here. Atoms count as bonded within 1.22 times the sum of their covalent radii plus 0.1 Å, and hollows of different stacking aren't told apart.", "search": "The learned potential PET-MAD began 18 scans and 40 guesses with the bonds half made, and refined the lowest, which it also tried at 24 other places. Another learned potential climbed from 32 copies of the lowest tops. DFT tried 2 of the lowest paths, and a lower one may exist. Moves between sites and conformers are taken to be faster than the step. One calculator jumped between all these structures, which is the likely cause of any warning on its trajectory's energy.", "known_errors": ["Against 15 barriers of small molecules on Ru, Rh, Ir and NiAl, derived from measurements (three are those of functionals that match molecular beams, one of them RPBE), the mean absolute error was 0.41 eV (46% of the mean size) in rev-vdW-DF2, 0.50 (55%) in r²SCAN+rVV10, 0.35 (39%) in optB88-vdW and 0.16 (18%) in RPBE. On average rev-vdW-DF2 put the 7 from the gas 0.56 eV (77%) too low, the 5 splittings on the surface 0.29 eV (31%) too low and the 3 recombinations 0.28 eV (22%) too high. In rev-vdW-DF2, 29 differences between them of over 0.2 eV (0.87 on average) were 58% off, and 86% had the right sign. So rev-vdW-DF2 missed our pass mark (0.2 eV and 25%, with differences under 50% off and 85% right in sign). RPBE met it. Trends between faces are barely tested. No measured case had a halogen, a precursor or a large ligand, or was on Mo or a silicide.", "A random 162 steps were searched again on PET-MAD alone, about three times as hard and from another seed. In rev-vdW-DF2 its top was over 0.1 eV lower (about 14% of a typical barrier) in 24, and that much higher in 11. Only 10 of the lower ones were converged saddles that lead to the products, and those were at most 0.5 eV lower.", "As a test of the program alone, VASP made r²SCAN+rVV10 single points on the same structures for 1099 steps of smaller fragments without spin. Its barriers differed from our DFT code's by a mean 0.004 eV (0.6% of their mean size), and by at most 0.03."], "outcome": "The top is a saddle that was converged on DFT's forces, with a negative curvature along its mode. DFT relaxations from its two sides gave the structures before and after it. Those could stop at 0.05 eV/Å, so either may be a shelf and no true minimum.", "top_above_the_reactants_eV": {"rev-vdW-DF2": 0.94, "r²SCAN+rVV10": 1.09, "optB88-vdW": 1.01, "RPBE": 1.07, "range": "0.15 eV, 15% of their mean size (0.15 eV without RPBE)"}, "reaction_energy_eV": {"rev-vdW-DF2": -0.09, "r²SCAN+rVV10": -0.07, "optB88-vdW": -0.1, "RPBE": -0.19, "range": "0.12 eV, 107% of their mean size (0.03 eV without RPBE)", "signs": "agree"}, "rates": {"about": "By transition-state theory, at kT/h over the highest in free energy of the top and the two sides, with no tunnelling, diffusion or count of equivalent paths. Where two fragments meet, a constant is per site, and is to be multiplied by both coverages. The adsorbate's atoms vibrate harmonically on a rigid slab, with imaginary modes and those under 50 cm⁻¹ raised to that, which understates the entropy of what is loosely bound.", "°C": [200, 300, 400], "forward": {"rev-vdW-DF2_zero_point_change_to_the_top_eV": -0.15, "rev-vdW-DF2_prefactor_over_the_top_at_300_°C_per_s": "5.5e+12", "log10_rate_constant_per_s": {"rev-vdW-DF2": [4.3, 5.8, 6.9], "r²SCAN+rVV10": [2.7, 4.5, 5.8], "optB88-vdW": [3.5, 5.2, 6.4], "RPBE": [2.9, 4.7, 5.9], "range": [1.6, 1.3, 1.1], "range_without_RPBE": [1.6, 1.3, 1.1]}}, "backward": {"rev-vdW-DF2_zero_point_change_to_the_top_eV": -0.05, "rev-vdW-DF2_prefactor_over_the_top_at_300_°C_per_s": "9.5e+11", "log10_rate_constant_per_s": {"rev-vdW-DF2": [1.6, 3.4, 4.7], "r²SCAN+rVV10": [0.2, 2.3, 3.7], "optB88-vdW": [0.6, 2.6, 4.0], "RPBE": [-0.9, 1.3, 2.9], "range": [2.5, 2.1, 1.8], "range_without_RPBE": [1.4, 1.1, 1.0]}}}, "in_rev-vdW-DF2": {"apart": {"HCO*": "C to 1 Si and 1 Zr; O to 1 Zr", "CO*": "C to 1 Zr", "H*": "H to 1 Si and 1 Zr"}, "along_the_path": {"before": {"eV_against_the_top_on_the_structures_mesh": -0.65, "parting_C1–H2_Å": 1.1, "bonded": "C to 1 Si and 1 Zr; O to 1 Zr"}, "top": {"eV_against_the_top_on_the_structures_mesh": 0.0, "parting_C1–H2_Å": 1.54, "bonded": "C to 1 Si and 2 Zr; H to 1 Zr; O to 1 Zr"}, "after": {"eV_against_the_top_on_the_structures_mesh": -0.5, "parting_C1–H2_Å": 2.56, "bonded": "C to 1 Si and 2 Zr; H to 1 Si and 1 Zr; O to 1 Zr"}}, "at_the_top": {"bonds_to_the_slab_Å": {"C1–Si(s)": [1.99], "C1–Zr(s)": [2.31, 2.43], "H2–Zr(s)": [1.98], "O3–Zr(s)": [2.33]}, "own_bonds_Å": {"C1–O3": 1.27}, "bader_charge_e": -1.39, "bader_charges_e": {"C1": -0.15, "H2": -0.15, "O3": -1.09}, "work_function_eV": {"clean": 4.95, "with_it": 5.0}, "d_band_centre_of_the_bonded_atoms_when_clean_eV": 1.31, "largest_move_of_a_slab_atom_Å": 0.21, "wavenumbers_cm-1": "1080i 207 229 331 373 476 778 1312 1497", "structure_Å": "C1 0.00 0.00 0.49; H2 0.31 -1.51 0.47; O3 1.03 0.48 1.05; Zr(s) 1.11 1.57 -1.01; Zr(s) -0.91 -1.43 -1.09; Si(s) -1.59 1.13 0.11"}}, "run_times": ["a search for a fragment's poses with the learned potential PET-MAD (57 atoms): 91 s on 16 vCPUs (AMD EPYC).", "a search for a step's saddles with the learned potential PET-MAD (57 atoms): 391 s on 16 vCPUs (AMD EPYC).", "rev-vdW-DF2 search for a saddle and its ends in our DFT code, with the learned potential PET-MAD choosing the steps (57 atoms): 398 s on 16 vCPUs (AMD EPYC).", "rev-vdW-DF2 relaxation of a slab in our DFT code (54 atoms): 18 s on 16 vCPUs (AMD EPYC).", "rev-vdW-DF2 single point on a slab in our DFT code, with a search for lower electronic states, 3 runs (54 to 57 atoms): 11 to 171 s each on 16 vCPUs (AMD EPYC, Intel Xeon).", "r²SCAN+rVV10 single point on a slab in our DFT code, with a search for lower electronic states, 2 runs (54 to 57 atoms): 105 to 221 s each on 16 vCPUs (Intel Xeon).", "optB88-vdW single point on a slab in our DFT code, with a search for lower electronic states, 2 runs (54 to 57 atoms): 23 to 50 s each on 16 vCPUs (AMD EPYC, Intel Xeon).", "RPBE single point on a slab in our DFT code, with a search for lower electronic states, 2 runs (54 to 57 atoms): 15 to 16 s each on 16 vCPUs (AMD EPYC).", "searches for saddles and their ends with a learned potential, and not DFT (57 atoms): 27 s on one shared H100.", "rev-vdW-DF2 force constants of an adsorbate by finite differences in our DFT code (57 atoms): 115 s on 16 vCPUs (AMD EPYC)."]}